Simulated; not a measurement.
{"what": "The least recoil energy that knocks Cl off a surface, as in sputtering and in the ion step of plasma atomic layer etching", "surface": "Si(110), with one H on each top Si atom, then modified (added HCl: 2 in the cell, or 1.6 per nm²)", "kick": "It's given to the Cl atom, along the outward normal.", "series": "Other records change the material, its ending, the modifier, its coverage, the kicked atoms or the angle.", "method": "Born–Oppenheimer molecular dynamics in plane-wave PAW DFT, with r²SCAN in VASP, a cutoff of 400 eV and no dipole correction. It has a shifted 2×2 mesh, Gaussian smearing of 0.08 eV, whose free energy it follows, and the PAW files Cl, H and Si.", "search": "The kicked atoms are given one common velocity, and the rest start still, at 0 K. Velocity Verlet moves them on VASP's forces, with no thermostat and a time step that keeps each move under about 0.1 Å. As bonds stretch, the electrons are solved again from spin-polarised starts, and a lower state is taken. A trial near the threshold then goes back to about where that state became the lower. The energy that it still gains is added to the outward motion of the kicked atoms and their ligands. A trial ends once the leading atom has turned back, or has come clear, with whatever it carries, by 2.5 Å more than the covalent radii's sum and at least 4 Å, or by 0.8 Å less once it's over the whole slab and pulled by under 0.2 eV/Å. One that does neither in 1.6 ps or 700 steps, or that nears the slab's next image, counts as not leaving. One that is clear counts as leaving if it has energy to spare. That is its kinetic energy along the normal, less the binding that remains and the numerical drift of the total energy, of which a hot molecule, or one with atoms that weren't kicked, is charged only its rise's share. The binding comes from the slab and the fragment calculated apart, each neutral and as it stands. Kicks are tried until one that takes it off and one that doesn't lie within 6%. That assumes that a stronger kick never does less, which can fail where the atom runs into others or can take them with it. Where that seemed likely, a weaker kick was tried too.", "limits": "This is one site and one direction, and counts only the first flight. What leaves is taken to be neutral, and the electrons stay in their lowest state that was found. Their total spin is free to change, which a real flight may be too quick for, and would then cost more. There are no vibrations, which would spread the threshold, and no spin–orbit coupling, which would lower it for a heavy open-shell atom. It isn't the ion energy at which sputtering begins, since an ion passes on only part of its energy, and that has to be turned outwards.", "check_against_measurements": "Three thresholds in r²SCAN were checked against electron-beam damage. A threshold's largest part is the energy to free an atom, which was checked by 24 elements' cohesive energies, without zero-point or spin–orbit terms. In r²SCAN those are a mean of 0.36 eV (6%) off, and the differences between elements 0.51 eV (25%), of which 94% have the right sign. The three thresholds meet the marks that were set beforehand, but those differences miss theirs, of 20%, so a comparison between elemental solids is rough. Its bonds to other elements weren't checked.", "slab": "Cl₂H₂₆Si₆₀, over 125 Å². The slab was cut from the bulk crystal, with 5 atomic layers and an H-capped back. The lowest layer and its H are held. The modified layer is the lowest, in r²SCAN+rVV10 in our DFT code, of those that learned potentials proposed after 4,700 trial structures. A plasma leaves a layer that is less ordered, and often thicker. Its lattice is r²SCAN+rVV10's, from our DFT code. Its free atoms were relaxed in r²SCAN in VASP, to a largest force of 0.03 eV/Å.", "threshold_in_r²SCAN": {"eV": 4.15, "between_eV": [4.148, 4.276], "found": "where the spare energy vanishes, by interpolation", "the_Cl_leaves_just_above_it_as": "Cl₂(SiH)"}, "the_kicked_atoms": {"about": "In r²SCAN, before the kick. Bonds are judged by distance, up to 1.25 times the covalent radii's sum, but none is counted between a compound's cations, and only one for an H on a non-metal. Bader's charges scatter by about 0.1 e between like atoms, and divide a bond between the host's own atoms unreliably.", "kicked_mass_Da": 35.5, "depth_of_the_Cl_under_the_highest_atom_Å": 0.0, "bonds_to_the_rest_Å": {"Cl–Si": [2.06]}, "Bader_charges_e": {"the_kicked_Cl": -0.75, "mean_of_the_atoms_that_hold_it": {"Si": 1.86}}, "the_slab's_gap_on_these_k_points_eV": 2.14}, "frozen_removal_energy": {"about": "The energy to take the kicked atoms far away with every atom frozen, theirs and the slab's, as single points on the r²SCAN structure. The slab and the free atoms are each neutral, and each the lowest that a few starting spins led to. The other methods start from r²SCAN's electronic states, and only rVV10 has long-range dispersion. Nothing relaxes, so it's more than a desorption energy.", "eV": {"r²SCAN": 4.47, "r²SCAN+rVV10": 4.56, "PBEsol": 4.75, "RPBE": 4.19, "HSE06": 4.47}, "the_methods": "agree that it costs energy", "spread_eV": 0.56, "spread_%_of_r²SCAN's": 12.5, "moments_in_r²SCAN_μB": {"free Cl": 1, "the slab that is left": 1.0}}, "trials_in_r²SCAN": [{"kick_eV": 3.787, "outcome": "the Cl turned back", "after_fs": 145, "steps_calculated": 67, "highest_rise_Å": 2.55, "drift_of_the_total_energy_%_of_the_kick": 1.6}, {"kick_eV": 4.024, "outcome": "the Cl turned back", "after_fs": 200, "steps_calculated": 92, "highest_rise_Å": 2.69, "gained_by_changes_of_spin_state_eV": 0.02, "drift_of_the_total_energy_%_of_the_kick": 1.5}, {"kick_eV": 4.148, "outcome": "Cl₂(SiH) comes clear, but would fall back", "after_fs": 299, "steps_calculated": 137, "highest_rise_Å": 3.13, "kinetic_energy_along_the_normal_eV": 0.06, "binding_that_remains_eV": 0.05, "spare_eV": -0.01, "gained_by_changes_of_spin_state_eV": 0.03, "drift_of_the_total_energy_%_of_the_kick": 1.1}, {"kick_eV": 4.276, "outcome": "Cl₂(SiH) leaves", "after_fs": 278, "steps_calculated": 132, "highest_rise_Å": 3.88, "kinetic_energy_along_the_normal_eV": 0.23, "binding_that_remains_eV": 0.03, "spare_eV": 0.19, "gained_by_changes_of_spin_state_eV": 0.02, "drift_of_the_total_energy_%_of_the_kick": 1.1}, {"kick_eV": 4.828, "outcome": "Cl₂(SiH) leaves", "after_fs": 145, "steps_calculated": 74, "highest_rise_Å": 3.26, "kinetic_energy_along_the_normal_eV": 0.61, "binding_that_remains_eV": 0.07, "spare_eV": 0.49, "gained_by_changes_of_spin_state_eV": 0.03, "drift_of_the_total_energy_%_of_the_kick": 1.8}, {"kick_eV": 6.154, "outcome": "Cl₂(SiH) leaves", "after_fs": 139, "steps_calculated": 75, "highest_rise_Å": 3.75, "kinetic_energy_along_the_normal_eV": 0.89, "binding_that_remains_eV": 0.06, "spare_eV": 0.78, "gained_by_changes_of_spin_state_eV": 0.02, "drift_of_the_total_energy_%_of_the_kick": 1.5}, {"kick_eV": 6.565, "outcome": "Cl₂(SiH) leaves", "after_fs": 135, "steps_calculated": 74, "highest_rise_Å": 3.65, "kinetic_energy_along_the_normal_eV": 0.9, "binding_that_remains_eV": 0.04, "spare_eV": 0.81, "gained_by_changes_of_spin_state_eV": 0.04, "drift_of_the_total_energy_%_of_the_kick": 1.4}], "the_slowest_flight_that_left": {"about": "In r²SCAN, after the kick of 4.276 eV. The rise, the kinetic energy and the pull are along the normal, for the centre of mass of the kicked atoms with any ligands that hung on them, less any that have broken away. Their moment is that within the PAW spheres, which hold only part of it.", "columns": ["fs", "rise_Å", "kinetic_energy_eV", "the_cell's_potential_energy_eV", "pull_back_eV_per_Å", "moment_μB"], "rows": [[10.64, 0.5, 3.71, 0.51, 1.94, 0.0], [23.34, 1.02, 2.53, 1.3, 2.45, 0.0], [38.74, 1.52, 1.29, 1.84, 2.58, 0.0], [69.54, 2.01, 0.15, 2.45, -0.24, 0.0], [98.14, 2.5, 0.79, 3.07, 1.51, 0.04], [159.74, 3.0, 0.47, 3.11, -1.83, 0.06], [221.21, 3.5, 0.17, 3.12, -2.06, 0.07]], "hardest_pull_eV_per_Å": 2.62, "at_a_rise_of_Å": 1.72, "as_Cl₂(SiH)_comes_clear": {"angle_from_the_normal_deg": 40, "kinetic_energy_of_its_sideways_motion_eV": 0.16, "kinetic_energy_of_its_rotation_and_vibration_eV": 0.34, "kinetic_energy_of_the_slab_eV": 0.25, "largest_move_of_an_atom_of_the_slab_Å": 0.29}}, "least_energy_of_a_particle_that_could_give_the_kick": {"about": "By the kinematics of one elastic head-on collision, from the r²SCAN threshold. They hold only for one direct hit from behind the atom, as by an electron that has crossed a thin foil, and aren't thresholds for a plasma's ions.", "an_ion_eV": {"He": 11.4, "Ne": 4.49, "Ar": 4.17, "Kr": 4.97, "Xe": 6.2}, "an_electron_keV": 63.2}, "tests_of_the_method": {"The frozen removal energy in r²SCAN on a Γ-centred 3×3 mesh": {"eV": 4.47, "difference_eV": 0.0, "difference_%": 0.0}}, "structure": {"about": "In Å, with atoms counted from 0.", "cell": [[11.531, 0.0, 0.0], [0.0, 10.872, 0.0], [0.0, 0.0, 26.1]], "symbols": ["Si", "Si", "Si", "Si", "Si", "Si", "Si", "Si", "Si", "Si", "Si", "Si", "H", "H", "H", "H", "H", "H", "H", "H", "H", "H", "H", "H", "Si", "Si", "Si", "Si", "Si", "Si", "Si", "Si", "Si", "Si", "Si", "Si", "Si", "Si", "Si", "Si", "Si", "Si", "Si", "Si", "Si", "Si", "Si", "Si", "Si", "Si", "Si", "Si", "Si", "Si", "Si", "Si", "Si", "Si", "Si", "Si", "Si", "Si", "Si", "Si", "Si", "Si", "Si", "Si", "Si", "Si", "Si", "H", "H", "H", "H", "H", "H", "H", "H", "H", "H", "H", "H", "Si", "Cl", "H", "Cl", "H"], "positions": [[9.609, 4.077, 3.214], [9.609, 9.513, 3.214], [1.922, 4.077, 3.214], [1.922, 9.513, 3.214], [5.766, 4.077, 3.214], [5.766, 9.513, 3.214], [7.687, 0.0, 3.214], [7.687, 5.436, 3.214], [0.0, 0.0, 3.214], [0.0, 5.436, 3.214], [3.844, 0.0, 3.214], [3.844, 5.436, 3.214], [9.609, 3.203, 2.0], [9.609, 8.639, 2.0], [1.922, 3.203, 2.0], [1.922, 8.639, 2.0], [5.766, 3.203, 2.0], [5.766, 8.639, 2.0], [7.687, 0.874, 2.0], [7.687, 6.31, 2.0], [0.0, 0.874, 2.0], [0.0, 6.31, 2.0], [3.844, 0.874, 2.0], [3.844, 6.31, 2.0], [0.0, 6.796, 5.136], [0.0, 1.357, 5.128], [3.844, 6.799, 5.123], [3.84, 1.357, 5.128], [7.687, 6.799, 5.123], [7.691, 1.357, 5.128], [9.612, 2.719, 5.128], [9.611, 8.155, 5.136], [1.919, 2.719, 5.128], [1.92, 8.155, 5.136], [5.766, 2.711, 5.122], [5.766, 8.154, 5.125], [1.918, 9.507, 7.066], [1.923, 4.091, 7.04], [5.766, 9.507, 7.046], [5.766, 4.071, 7.035], [9.613, 9.507, 7.066], [9.608, 4.091, 7.04], [0.0, 5.45, 7.07], [0.0, -0.002, 7.049], [3.85, 5.436, 7.035], [3.841, -0.009, 7.043], [7.681, 5.435, 7.035], [7.691, -0.009, 7.043], [3.834, 1.359, 8.95], [3.848, 6.781, 8.96], [7.697, 1.359, 8.95], [7.683, 6.78, 8.959], [0.0, 1.408, 8.926], [0.0, 6.8, 9.017], [1.929, 8.149, 8.994], [1.931, 2.738, 8.954], [5.766, 8.15, 8.967], [5.766, 2.698, 8.942], [9.602, 8.149, 8.994], [9.6, 2.738, 8.955], [5.766, 4.045, 10.851], [5.766, 9.547, 10.857], [9.595, 4.075, 10.886], [9.37, 9.323, 11.019], [1.937, 4.075, 10.885], [2.163, 9.323, 11.02], [3.869, 10.893, 10.871], [3.867, 5.408, 10.869], [7.664, 10.893, 10.871], [7.664, 5.409, 10.869], [0.0, 5.402, 10.92], [5.766, 3.177, 12.066], [0.001, 0.576, 10.161], [1.932, 3.176, 12.076], [0.914, 9.932, 11.516], [10.62, 9.932, 11.513], [3.932, 6.274, 12.077], [7.599, 6.275, 12.077], [2.589, 8.311, 12.029], [5.766, 8.694, 12.083], [7.645, 11.757, 12.088], [3.887, 11.757, 12.088], [9.599, 3.176, 12.077], [0.001, 6.52, 13.004], [-1.654, 5.96, 14.088], [8.946, 8.311, 12.029], [1.651, 5.95, 14.091], [0.006, 7.995, 12.968]], "held_atoms": [0, 1, 2, 3, 4, 5, 6, 7, 8, 9, 10, 11, 12, 13, 14, 15, 16, 17, 18, 19, 20, 21, 22, 23], "kicked_atoms": [84], "direction_of_the_kick": [0, 0, 1], "moves_of_over_0.2_Å_by_the_end_of_the_trial_at_4.276_eV": {"Si 53": [-0.06, 0.1, -0.19], "Si 64": [-0.1, 0.0, -0.18], "Si 70": [0.0, 0.13, -0.23], "H 73": [-0.23, 0.03, -0.16], "H 76": [-0.19, -0.14, 0.02], "H 82": [0.17, 0.14, -0.02], "Si 83": [0.43, 0.04, 3.24], "Cl 84": [2.58, -0.26, 3.88], "Cl 86": [0.59, 0.63, 0.8], "H 87": [0.17, 0.0, 3.58]}}, "run_times": ["r²SCAN relaxation in VASP (88 atoms): 286 s on 32 vCPUs (Intel Xeon).", "single point in VASP (r²SCAN), 9 runs (84 to 88 atoms): 65 to 461 s each on 32 vCPUs (AMD EPYC, Intel Xeon).", "single points of a free atom or molecule in VASP, in several spin states (r²SCAN), 6 runs (1 to 4 atoms): 31 to 82 s each on 16 vCPUs (AMD EPYC, Intel Xeon).", "a leg of a r²SCAN trajectory in VASP, 14 runs (88 atoms): 459 to 4,705 s each on 32 vCPUs (AMD EPYC, Intel Xeon).", "single points in VASP (r²SCAN, r²SCAN+rVV10, PBEsol, RPBE), 2 runs (87 to 88 atoms): 126 to 306 s each on 32 vCPUs (AMD EPYC, Intel Xeon).", "single points of a free atom or molecule in VASP, in several spin states (r²SCAN, r²SCAN+rVV10, PBEsol, RPBE) (1 atoms): 41 s on 16 vCPUs (AMD EPYC).", "r²SCAN single point in VASP, with Bader's charges by critic2 (88 atoms): 90 s on 32 vCPUs (Intel Xeon).", "single points in VASP (r²SCAN, HSE06), 2 runs (87 to 88 atoms): 581 to 1,617 s each on 32 vCPUs (Intel Xeon).", "single points of a free atom or molecule in VASP, in several spin states (r²SCAN, HSE06) (1 atoms): 42 s on 16 vCPUs (Intel Xeon)."]}